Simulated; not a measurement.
{"title": "First ligand exchange, on hydroxylated monoclinic ZrO₂(001), with 7.5 bridging OH per nm²: Hf(NEtMe)₄ binds at O–H and loses NEtMe as HNEtMe", "sort": "first ligand exchange", "process": "Steps of this sort occur in a precursor's half-cycle of atomic layer deposition. These molecules and this surface are one of many combinations that were calculated for comparison, and need not be a working process.", "equation": "O–H* + Hf(NEtMe)₄ → O–Hf(NEtMe)₃* + HNEtMe", "notation": "A star marks what is bound to the surface. NEtMe is ethylmethylamido.", "surface": "hydroxylated monoclinic ZrO₂(001), with 7.5 bridging OH per nm²", "molecules": ["Hf(NEtMe)₄, tetrakis(ethylmethylamido)hafnium (TEMAH)", "HNEtMe, ethylmethylamine"], "series": [{"series": "on several surfaces: Hf(NEtMe)₄ binds at X–H and loses NEtMe as HNEtMe", "what_changes": "the surface", "here": "hydroxylated monoclinic ZrO₂(001), with 7.5 bridging OH per nm²"}, {"series": "on hydroxylated monoclinic ZrO₂(001), with 7.5 bridging OH per nm²: M(NEtMe)₄ binds at O–H and loses NEtMe as HNEtMe", "what_changes": "the central atom M", "here": "Hf"}, {"series": "on hydroxylated monoclinic ZrO₂(001), with 7.5 bridging OH per nm²: HfL₄ binds at O–H and loses L as HL", "what_changes": "the ligand L", "here": "NEtMe"}, {"series": "on hydroxylated monoclinic ZrO₂(001), with 7.5 bridging OH per nm²: Hf(NEtMe)₄ loses one NEtMe after another, the first as it arrives from the gas", "what_changes": "the number of ligands already lost", "here": 0}], "method": {"slab": "The slab was cut from the bulk crystal, with 4 trilayers, of which the lowest is held. Water was split on it, at places that were sought with the learned potential PET-MAD and ranked in r²SCAN+rVV10. Its back has the same ending, which is held too. The cell has r²SCAN+rVV10's own lattice constants. For this record DFT relaxed all but the 36 held atoms of the slab's 120 (Zr₃₂H₁₆O₇₂), in a periodic cell of 10.26 by 10.46 Å at 90° (1.07 nm²) that is 32.5 Å high. Any DFT that went into making the slab beforehand, as for its lattice constants, was done in our DFT code, another plane-wave PAW code.", "dft": "Plane-wave PAW DFT in VASP 6.6.1, with a cutoff of 500 eV, the Γ point alone, Gaussian smearing of 0.01 eV and a dipole correction. Each gas is one molecule in a box, at the same cutoff. The PAW datasets are VASP's C_GW_new, H_GW, Hf_sv_GW, N_GW_new, O_GW_new and Zr_sv_GW, whose projectors are applied in real space on slabs. Structures were converged on r²SCAN+rVV10's own forces, to 0.03 eV/Å unless a doubt says otherwise, by our optimiser, in which a learned potential only chooses the next point. Each energy is then a single point from a fresh start, with its total moment held at a whole number. Where a closed shell on a slab had orbitals that polarise easily, or a narrow gap, a start with opposed moments was tried too, and a triplet if that won, if the gap was narrow or, in r²SCAN+rVV10, if one atom had filled and empty levels close together. A molecule with a small gap was tried at other total moments. Other methods began from r²SCAN+rVV10's moments, and on a slab kept an open shell's total. The lowest state is given, and that search can miss a lower one. The values in HSE06-D3(BJ), rev-vdW-DF2 and RPBE are such single points on r²SCAN+rVV10's structures, and not those methods' own minima or saddles. RPBE has no dispersion term, so can put a state that dispersion binds, as it does a large adsorbed molecule, far too high. Short launches in RPBE start each run, seed its spins, and print the charges of r²SCAN+rVV10's orbitals, which they then hold still. Their energies and forces, of which VASP can warn, aren't used.", "search": "Paths were searched with the potential PET-MAD (PET-MAD-S 1.6, learned from r²SCAN without spin), with D3(BJ) added. From 28 choices of reacting atoms it relaxed 224 poses with the bonds half made, tried to climb from 33 of them to saddles, and drove the bonds from 20 other starts, and found 34 paths, repeats included. The choices were of these sorts: at an OH bonded to two Zr, with that group's own hydrogen; at an OH bonded to two Zr, with the proton of a neighbour, an OH bonded to two Zr; at an O atom bonded to two Zr, with the proton of a neighbour, an OH bonded to two Zr; at an OH bonded to two Zr, with that group's own hydrogen, from a start that also touches an OH bonded to two Zr; at an OH bonded to two Zr, with that group's own hydrogen, from a start that also touches an O atom bonded to two Zr. A second learned potential made 192 further searches for saddles and relaxed 200 poses of the adsorbed gas. 4 of the lowest paths were then tried in DFT. The record gives one that runs downhill from the gas if there is one, and otherwise the lowest, preferring those without side reactions. Each saddle has a negative curvature in DFT, and was followed down on both sides. A lower path, or another reaction altogether, may exist. Any barrier between the gas and the path's start wasn't searched for in DFT.", "zero_point_terms": "They are harmonic, from the vibrations of 18 atoms at and around the reacting bonds, with all the others held. Each is for r²SCAN+rVV10's own states, and needn't suit a method whose value is between others. None is given for a value whose free molecule isn't wholly among those atoms. DFT's are from central differences of 0.03 Å, which soften the turning of an X–H, so that a free H₂'s or HF's reads up to about 200i cm⁻¹. "}, "known_errors": ["This sort of step missed our check against measurements. Against 4 measured apparent activation energies, of silanes with silica's OH and of water with Al–CH₃, with zero-point terms added, r²SCAN+rVV10 was off by 0.27 eV on average (31% of their mean size), and too low in 2. On the same structures the error was 0.26 eV (30%) in HSE06-D3(BJ), 0.28 eV (33%) in rev-vdW-DF2, 0.48 eV (56%) in RPBE. Of 5 differences over 0.3 eV between those cases, r²SCAN+rVV10 had the right sign in 3, and was off by 0.45 eV (55%) on average. One reference was measured in supercritical CO₂, and one is our slope through two measured rates. No barrier of a metal precursor, or on a nitride, was checked. As a rough test of energies, one molecule's ligand exchanges in r²SCAN+rVV10 released this share of a whole cycle's measured heat, which includes the film's condensation: 72% for Al₂O₃. These checks, and any counts of repeated searches, are from calculations in our DFT code, another code. On our DFT code's structures for 81 cases, VASP's barriers and energies differed from that code's by a mean 0.016 eV in r²SCAN+rVV10 (1.4% of their mean size), by 0.009 eV or less in HSE06-D3(BJ) and RPBE (under 1%), and by 0.031 eV in rev-vdW-DF2 (3%). In the 38 quickest of 64 cases that were repeated whole, r²SCAN+rVV10's values differed by a median 0.013 eV (1%). But three of those searches ended with another path or site, and had values up to fourfold, or 1.5 eV, apart.", "In 97 random steps of this kind, searched with one potential, a second search with twice the tries found a path more than 0.1 eV lower, or one with no barrier, in 16, where barriers averaged 0.9 eV. Three slower ones hadn't ended, and neither search can find a mechanism that wasn't among its routes.", "In our DFT code, a finer k-mesh moved barriers and reaction energies by under 0.01 eV on average (under 1%), and by 0.17 eV at most.", "Energies are electronic ones, extrapolated to no smearing, with no zero-point, thermal or entropy terms and no spin–orbit coupling. They hold for this slab and coverage, and the slab's size wasn't varied for this case."], "doubts": ["Some of these results are doubtful; see the notes after them."], "reacting_bonds": {"site_and_mechanism": "at an O atom bonded to two Zr, with the proton of a neighbour, an OH bonded to two Zr", "bonds_to_form": ["H120–N124", "Hf121–O106"], "bonds_to_break": ["O116–H120"], "bonds_free_to_break_or_stay": ["Hf121–N124"]}, "outcome": "One saddle was found on the path. The path's largest rise is from the path's end to the products apart.", "values": [{"quantity": "barrier", "definition": "The energy of the saddle less that of the path's start.", "eV": {"r²SCAN+rVV10": 0.07, "HSE06-D3(BJ)": 0.06, "rev-vdW-DF2": 0.02, "RPBE": -0.07}, "agreement": "The slab's 3 methods with dispersion span 0.05 eV. RPBE, without dispersion, has the opposite sign to r²SCAN+rVV10.", "zero_point_term_to_add_eV": {"r²SCAN+rVV10": -0.08}}, {"quantity": "saddle's energy from the gas", "definition": "The energy of the saddle less that of the reactants apart. It's negative where the saddle lies below the gas's level.", "eV": {"r²SCAN+rVV10": -2.3, "HSE06-D3(BJ)": -2.43, "rev-vdW-DF2": -1.87, "RPBE": 1.73}, "agreement": "The slab's 3 methods with dispersion agree on the sign, and span 0.56 eV, or 24% of r²SCAN+rVV10's value. RPBE, without dispersion, has the opposite sign to r²SCAN+rVV10."}, {"quantity": "reverse barrier", "definition": "The energy of the saddle less that of the path's end.", "eV": {"r²SCAN+rVV10": 0.27, "HSE06-D3(BJ)": 0.26, "rev-vdW-DF2": 0.27, "RPBE": 0.29}, "agreement": "The slab's 3 methods with dispersion span 0.01 eV, or 4% of r²SCAN+rVV10's value.", "zero_point_term_to_add_eV": {"r²SCAN+rVV10": -0.16}}, {"quantity": "largest rise", "definition": "Each method's own largest rise from one state to a later one, between the reactants and the products, among the states that it calculated. In r²SCAN+rVV10 it's from the path's end to the products apart.", "eV": {"r²SCAN+rVV10": 1.01, "HSE06-D3(BJ)": 0.87, "rev-vdW-DF2": 0.85, "RPBE": 1.81}, "agreement": "The slab's 3 methods with dispersion span 0.16 eV, or 16% of r²SCAN+rVV10's value."}, {"quantity": "adsorption energy", "definition": "The energy of the path's start less that of the reactants apart. It's negative where the gas binds, before it reacts. Only places near the reacting sites were searched.", "eV": {"r²SCAN+rVV10": -2.37, "HSE06-D3(BJ)": -2.48, "rev-vdW-DF2": -1.89, "RPBE": 1.81}, "agreement": "The slab's 3 methods with dispersion agree on the sign, and span 0.59 eV, or 25% of r²SCAN+rVV10's value. RPBE, without dispersion, has the opposite sign to r²SCAN+rVV10."}, {"quantity": "reaction energy", "definition": "The energy of the products apart less that of the reactants apart. It's negative where the step releases energy. The surface after was relaxed from this path's end, and may not be in its lowest form.", "eV": {"r²SCAN+rVV10": -1.56, "HSE06-D3(BJ)": -1.81, "rev-vdW-DF2": -1.29, "RPBE": 0.64}, "agreement": "The slab's 3 methods with dispersion agree on the sign, and span 0.52 eV, or 33% of r²SCAN+rVV10's value. RPBE, without dispersion, has the opposite sign to r²SCAN+rVV10."}, {"quantity": "reaction energy to the lowest product found", "definition": "The same equation's energy, to the lowest product of a separate search over sites and conformers, which a learned potential proposed and DFT relaxed. No path to that product was calculated. This case's series take this value. Its route or site, before it relaxed: at an OH bonded to two Zr, with that group's own hydrogen, from a start that also touches an OH bonded to two Zr. In it O103 is bonded to Zr94, Hf121 and Zr99; O114 is bonded to H117, Hf121, Zr97 and Zr94; Hf121 is bonded to N148, N160, O103, N136, O114 and O105.", "eV": {"r²SCAN+rVV10": -2.79, "HSE06-D3(BJ)": -2.92, "rev-vdW-DF2": -2.38, "RPBE": -0.04}, "agreement": "The slab's 3 methods with dispersion agree on the sign, and span 0.54 eV, or 19% of r²SCAN+rVV10's value. RPBE, without dispersion, has the same sign as r²SCAN+rVV10."}, {"quantity": "reaction energy before anything leaves", "definition": "The energy of the path's end less that of the reactants apart.", "eV": {"r²SCAN+rVV10": -2.57, "HSE06-D3(BJ)": -2.69, "rev-vdW-DF2": -2.14, "RPBE": 1.44}, "agreement": "The slab's 3 methods with dispersion agree on the sign, and span 0.55 eV, or 21% of r²SCAN+rVV10's value. RPBE, without dispersion, has the opposite sign to r²SCAN+rVV10."}, {"quantity": "desorption energy of what leaves", "definition": "The energy of the products apart less that of the path's end. It includes the surface's relaxation afterwards, and no barrier to it was searched for.", "eV": {"r²SCAN+rVV10": 1.01, "HSE06-D3(BJ)": 0.87, "rev-vdW-DF2": 0.85, "RPBE": -0.8}, "agreement": "The slab's 3 methods with dispersion agree on the sign, and span 0.16 eV, or 16% of r²SCAN+rVV10's value. RPBE, without dispersion, has the opposite sign to r²SCAN+rVV10."}], "rate_constants": {"about": "log₁₀ of rates in s⁻¹ over one saddle at one site, by harmonic transition-state theory. Each takes its method's energies, and r²SCAN+rVV10's quantum vibrations of the atoms that the zero-point terms cover, with those under 50 cm⁻¹ raised to that. The spread is that of the methods with dispersion. It isn't the whole error, since tunnelling, other paths, anharmonic motion and the other atoms' entropy are left out. None is given where a barrier is too low for the theory, or from a molecule that the method binds by under 3kT. They haven't been checked against measurements, and aren't rates of growth or etching.", "tables": [{"of": "Backwards from the path's end over the saddle. The molecule can desorb instead, so this doesn't rank gases by how readily they react.", "rates": [{"celsius": 100, "log10_per_second": {"r²SCAN+rVV10": 11.3, "HSE06-D3(BJ)": 11.4, "rev-vdW-DF2": 11.3, "RPBE": null}, "spread_in_decades": 0.1}, {"celsius": 200, "log10_per_second": {"r²SCAN+rVV10": 11.7, "HSE06-D3(BJ)": 11.8, "rev-vdW-DF2": 11.6, "RPBE": null}, "spread_in_decades": 0.2}, {"celsius": 300, "log10_per_second": {"r²SCAN+rVV10": 11.9, "HSE06-D3(BJ)": 12.0, "rev-vdW-DF2": 11.9, "RPBE": null}, "spread_in_decades": 0.1}, {"celsius": 400, "log10_per_second": {"r²SCAN+rVV10": 12.1, "HSE06-D3(BJ)": 12.2, "rev-vdW-DF2": 12.1, "RPBE": null}, "spread_in_decades": 0.1}]}]}, "notes": ["HSE06-D3(BJ)'s exact exchange is on VASP's coarser grid (PRECFOCK = Fast). "], "states": {"about": "All of these are r²SCAN+rVV10's, unless a key names another method. An atom's number is its place in the cell, and a bonded neighbour is any atom within about 1.3 times the sum of the covalent radii, which at a saddle can be a mere contact. Energies count from the surface before the step, with any arriving gas far away. An imaginary wavenumber is from DFT's curvature along a direction that the optimiser's model gave, so its size is roughly a lower limit. Stiff vibrations are the harmonic ones above 1300 cm⁻¹, of the atoms around the reacting bonds alone. A slab's gap and edges are those of the whole thin slab at its k-points, surface states and underside included, so they aren't the material's own. Where a molecule has no bound empty level, its LUMO is a state of its box. The dipole is the whole cell's, and is positive where its positive end is on top. Bader's charges are from VASP's smooth valence density, in basins that critic2 found, and in tests lay up to 0.23 e from those of our DFT code (about 6% of Si's, and 10% of H's). ", "in_order": [{"state": "the surface before the step", "is": "a minimum", "lengths_Å": {"O116–H120": 0.96}, "stiff_vibrations_per_cm": [3810], "bonded_neighbours_Å": {"O106": "Zr100 1.96, Zr96 2.02", "O116": "H120 0.96, Zr99 2.16, Zr96 2.22", "H120": "O116 0.96"}, "bader_charges_e": {"O106": -1.24, "O116": -1.32, "H120": 0.64}, "gap_eV": {"r²SCAN+rVV10": 4.39, "HSE06-D3(BJ)": 5.52}, "band_edges_from_the_vacuum_eV": {"r²SCAN+rVV10": {"highest_filled": -7.09, "lowest_empty": -2.7}, "HSE06-D3(BJ)": {"highest_filled": -7.86, "lowest_empty": -2.34}}, "dipole_e_Å": -0.02}, {"state": "the arriving gas", "is": "a molecule of HfC₁₂H₃₂N₄", "lengths_Å": {"Hf121–N124": 2.04}, "bonded_neighbours_Å": {"Hf121": "N136 2.03, N124 2.04, N160 2.05, N148 2.05", "N124": "C125 1.45, C123 1.45, Hf121 2.04"}, "bader_charges_e": {"Hf121": 2.32, "N124": -1.31}, "homo_lumo_gap_eV": {"r²SCAN+rVV10": 4.3, "HSE06-D3(BJ)": 4.78}}, {"state": "the path's start", "is": "a minimum", "energy_eV": -2.37, "lengths_Å": {"H120–N124": 2.17, "Hf121–O106": 2.18, "O116–H120": 0.98, "Hf121–N124": 2.1}, "bonded_neighbours_Å": {"O106": "Zr100 2.07, Zr96 2.08, Hf121 2.18", "O116": "H120 0.98, Zr99 2.14, Zr96 2.18", "H120": "O116 0.98", "Hf121": "N124 2.10, N136 2.10, N148 2.14, N160 2.24, O106 2.18, O115 2.49", "N124": "C125 1.45, C123 1.46, Hf121 2.10"}, "bader_charges_e": {"O106": -1.31, "O116": -1.37, "H120": 0.68, "Hf121": 2.47, "N124": -1.28, "sum over the atoms from the gas": 0.11}, "gap_eV": {"r²SCAN+rVV10": 2.3, "HSE06-D3(BJ)": 3.21}, "dipole_e_Å": 0.23, "other_bonds_since_the_reactants": "Zr100–N160 and O115–Hf121 formed"}, {"state": "the saddle", "is": "a saddle", "energy_eV": -2.3, "lengths_Å": {"H120–N124": 1.38, "Hf121–O106": 2.14, "O116–H120": 1.15, "Hf121–N124": 2.19}, "angles_deg": {"O116–H120–N124": 174, "Hf121–N124–H120": 100, "N124–Hf121–O106": 87}, "imaginary_wavenumber_per_cm": 426, "bonded_neighbours_Å": {"O106": "Zr100 2.08, Zr96 2.09, Hf121 2.14", "O116": "H120 1.15, Zr99 2.07, Zr96 2.13", "H120": "O116 1.15", "Hf121": "N148 2.07, N136 2.11, N160 2.18, N124 2.19, O106 2.14, C161 2.83", "N124": "C125 1.47, C123 1.48, Hf121 2.19"}, "bader_charges_e": {"O106": -1.31, "O116": -1.31, "H120": 0.59, "Hf121": 2.44, "N124": -1.25}, "gap_eV": {"r²SCAN+rVV10": 2.66, "HSE06-D3(BJ)": 3.58}, "dipole_e_Å": 0.38, "other_bonds_since_the_reactants": "Zr100–N160 formed"}, {"state": "the path's end", "is": "a minimum", "energy_eV": -2.57, "lengths_Å": {"H120–N124": 1.05, "Hf121–O106": 2.1, "O116–H120": 1.76, "Hf121–N124": 2.35}, "bonded_neighbours_Å": {"O106": "Zr100 2.10, Zr96 2.12, Hf121 2.10", "O116": "Zr99 2.01, Zr96 2.05", "H120": "N124 1.05", "Hf121": "O106 2.10, O115 2.35, N148 2.10, N136 2.12, N160 2.19, N124 2.35", "N124": "H120 1.05, C125 1.48, C123 1.49, Hf121 2.35"}, "bader_charges_e": {"O106": -1.31, "O116": -1.27, "H120": 0.52, "Hf121": 2.49, "N124": -1.24}, "gap_eV": {"r²SCAN+rVV10": 2.95, "HSE06-D3(BJ)": 3.87}, "dipole_e_Å": 0.59, "other_bonds_since_the_reactants": "Zr100–N160 and O115–Hf121 formed"}, {"state": "the surface after the step", "is": "a minimum", "lengths_Å": {"Hf121–O106": 1.95}, "bonded_neighbours_Å": {"O106": "Hf121 1.95, Zr96 2.14, Zr100 2.15", "O116": "Zr99 1.99, Zr96 2.01", "Hf121": "O106 1.95, O115 2.32, N136 2.04, N148 2.10, N160 2.14"}, "bader_charges_e": {"O106": -1.28, "O116": -1.24, "Hf121": 2.43}, "gap_eV": {"r²SCAN+rVV10": 2.94, "HSE06-D3(BJ)": 3.9}, "band_edges_from_the_vacuum_eV": {"r²SCAN+rVV10": {"highest_filled": -4.87, "lowest_empty": -1.93}, "HSE06-D3(BJ)": {"highest_filled": -5.48, "lowest_empty": -1.57}}, "dipole_e_Å": 0.45, "other_bonds_since_the_reactants": "Zr100–N160 and O115–Hf121 formed"}, {"state": "the leaving gas", "is": "a molecule of C₃H₉N", "lengths_Å": {"H120–N124": 1.02}, "bonded_neighbours_Å": {"H120": "N124 1.02", "N124": "H120 1.02, C125 1.45, C123 1.46"}, "bader_charges_e": {"H120": 0.38, "N124": -1.13}, "homo_lumo_gap_eV": {"r²SCAN+rVV10": 5.1, "HSE06-D3(BJ)": 5.58}}]}, "structures": {"about": "Positions in Å of the reacting groups and the atoms that hold them, with the vacuum along +z. The slab is periodic in its plane, so two bonded atoms may be printed a cell apart. The minima and saddles are r²SCAN+rVV10's.", "the path's start": "Zr96 6.84 2.79 15.58; Zr99 8.93 5.47 15.86; Zr100 8.99 0.28 16.02; O106 7.44 1.31 16.92; O115 7.98 -1.24 17.30; O116 8.06 3.89 17.01; H120 7.93 3.60 17.94; Hf121 7.58 0.56 18.97; C122 8.04 4.53 20.52; C123 7.41 3.15 20.76; N124 6.97 2.49 19.53; C125 5.76 3.11 19.04; H126 8.94 4.44 19.91; H127 7.35 5.22 20.02; H128 8.32 4.99 21.47; H129 6.56 3.26 21.45; H130 8.14 2.52 21.27; H131 5.45 2.67 18.09; H132 4.92 2.99 19.75; H133 5.86 4.19 18.87; C134 7.95 -2.27 22.07; C135 7.35 -0.90 21.77; N136 8.16 -0.05 20.90; C137 9.31 0.40 21.66; H138 8.93 -2.20 22.55; H139 8.07 -2.85 21.15; H140 7.30 -2.84 22.74; H141 6.37 -1.04 21.33; H142 7.18 -0.38 22.73; H143 9.00 0.80 22.64; H144 9.85 1.20 21.15; H145 10.05 -0.40 21.86; C146 4.32 0.43 20.77; C147 4.52 0.03 19.31; N148 5.80 -0.62 18.99; C149 5.74 -2.06 19.20; H150 5.13 1.07 21.12; H151 4.26 -0.44 21.42; H152 3.37 0.98 20.87; H153 3.69 -0.62 19.01; H154 4.41 0.93 18.69; H155 6.73 -2.51 19.17; H156 5.13 -2.57 18.43; H157 5.29 -2.32 20.17; C158 10.43 -1.76 19.01; C159 10.75 -0.28 18.91; N160 9.72 0.60 18.30; C161 10.20 1.99 18.52; H162 11.25 -2.27 19.53; H163 10.36 -2.24 18.03; H164 9.52 -1.95 19.58; H165 11.70 -0.15 18.39; H166 10.95 0.08 19.93; H167 11.28 2.05 18.34; H168 10.05 2.33 19.56; H169 9.70 2.69 17.86", "the saddle": "Zr96 6.86 2.84 15.58; Zr99 8.91 5.44 15.87; Zr100 8.96 0.26 16.02; O106 7.46 1.37 16.95; O115 7.99 -1.29 17.20; O116 8.05 3.92 16.97; H120 7.80 3.62 18.06; Hf121 7.68 1.03 19.05; C122 8.72 5.24 19.87; C123 8.18 3.89 20.34; N124 7.39 3.19 19.30; C125 6.01 3.69 19.36; H126 9.49 5.10 19.11; H127 7.94 5.86 19.43; H128 9.16 5.78 20.71; H129 7.55 4.02 21.23; H130 9.01 3.27 20.66; H131 5.43 3.32 18.52; H132 5.52 3.41 20.30; H133 5.99 4.79 19.29; C134 7.56 -1.27 22.61; C135 7.16 0.09 22.02; N136 8.13 0.64 21.07; C137 9.34 0.98 21.81; H138 8.45 -1.21 23.24; H139 7.76 -1.99 21.82; H140 6.75 -1.66 23.23; H141 6.20 -0.01 21.53; H142 7.02 0.80 22.86; H143 9.10 1.58 22.70; H144 10.04 1.56 21.21; H145 9.89 0.09 22.15; C146 3.95 0.86 20.34; C147 4.65 0.52 19.03; N148 5.96 -0.13 19.13; C149 5.87 -1.53 19.50; H150 4.55 1.52 20.96; H151 3.73 -0.04 20.92; H152 3.00 1.36 20.12; H153 3.97 -0.13 18.46; H154 4.77 1.44 18.44; H155 6.87 -1.97 19.57; H156 5.31 -2.11 18.75; H157 5.38 -1.68 20.47; C158 10.25 -1.72 19.18; C159 10.66 -0.27 19.03; N160 9.70 0.64 18.36; C161 10.26 2.00 18.46; H162 10.98 -2.23 19.82; H163 10.24 -2.25 18.23; H164 9.27 -1.81 19.67; H165 11.63 -0.23 18.51; H166 10.86 0.13 20.03; H167 11.30 2.01 18.10; H168 10.32 2.35 19.50; H169 9.69 2.73 17.88", "the path's end": "Zr96 6.87 2.86 15.61; Zr99 8.89 5.42 15.89; Zr100 8.98 0.28 16.00; O106 7.45 1.34 16.96; O115 7.98 -1.17 17.38; O116 7.98 3.96 16.94; H120 7.60 3.26 18.52; Hf121 7.61 0.57 18.91; C122 8.30 4.89 20.28; C123 7.87 3.46 20.55; N124 7.18 2.83 19.38; C125 5.78 3.28 19.37; H126 9.05 4.92 19.49; H127 7.47 5.53 19.97; H128 8.74 5.33 21.18; H129 7.18 3.39 21.40; H130 8.74 2.86 20.81; H131 5.32 3.02 18.41; H132 5.23 2.82 20.19; H133 5.71 4.37 19.46; C134 7.84 -2.02 22.16; C135 7.28 -0.63 21.85; N136 8.10 0.16 20.93; C137 9.27 0.61 21.67; H138 8.82 -1.97 22.64; H139 7.93 -2.60 21.24; H140 7.16 -2.55 22.83; H141 6.28 -0.74 21.43; H142 7.15 -0.07 22.80; H143 8.97 1.14 22.60; H144 9.89 1.29 21.10; H145 9.92 -0.22 21.98; C146 4.12 0.37 20.70; C147 4.60 0.15 19.27; N148 5.86 -0.58 19.08; C149 5.72 -2.00 19.30; H150 4.85 0.93 21.30; H151 3.94 -0.59 21.21; H152 3.18 0.92 20.69; H153 3.79 -0.37 18.72; H154 4.68 1.13 18.78; H155 6.66 -2.51 19.10; H156 4.95 -2.45 18.64; H157 5.42 -2.25 20.33; C158 10.45 -1.72 19.08; C159 10.77 -0.24 18.95; N160 9.73 0.62 18.34; C161 10.19 2.02 18.49; H162 11.28 -2.21 19.60; H163 10.36 -2.21 18.10; H164 9.54 -1.89 19.66; H165 11.71 -0.12 18.40; H166 10.99 0.14 19.95; H167 11.22 2.12 18.13; H168 10.23 2.35 19.54; H169 9.56 2.71 17.92"}, "notes_on_the_results": {"doubts": ["In the saddle the molecule comes within 2.6 Å of its periodic image, so the values are those of a crowded layer.", "This path's product lies 1.2 eV above the lowest that was found in r²SCAN+rVV10, so the rise to it is this path's alone, and the step's may be far lower."]}, "run_times": ["search for the step's paths with the learned potential PET-MAD and D3(BJ) (169 atoms): 13,156 s on 16 vCPUs (AMD EPYC).", "first guesses at the step's saddles with the learned potential PET-MAD and D3(BJ) (169 atoms): 1,162 s on 16 vCPUs (AMD EPYC).", "searches for saddles and their ends with a learned potential, and not DFT, 3 runs (169 atoms): 33 to 257 s each on one shared H100.", "turning groups about their bonds, with no energies: 4 s on 4 vCPUs (Intel Xeon).", "relaxations with a learned potential, and not DFT, 2 runs (156 to 169 atoms): 43 to 65 s each on one shared H100.", "checks of the proposed structures with the learned potential PET-MAD and D3(BJ), 2 runs (169 atoms): 157 to 722 s each on 8 vCPUs (AMD EPYC).", "r²SCAN+rVV10 relaxation in VASP, with the learned potential PET-MAD choosing the steps, 10 runs (120 to 169 atoms): 680 to 2,481 s each on 32 vCPUs (AMD EPYC, Intel Xeon).", "r²SCAN+rVV10 single point in VASP, after a rough start in RPBE, 13 runs (120 to 169 atoms): 302 to 1,374 s each on 32 vCPUs (AMD EPYC, Intel Xeon).", "r²SCAN+rVV10 relaxation of a molecule in VASP, with the learned potential PET-MAD choosing the steps, 5 runs (13 to 49 atoms): 220 to 3,867 s each on 8 vCPUs (AMD EPYC).", "r²SCAN+rVV10 single point of a molecule in VASP, after a rough start in RPBE, 3 runs (13 to 49 atoms): 163 to 405 s each on 8 vCPUs (AMD EPYC, Intel Xeon).", "r²SCAN+rVV10 search for saddles and their ends in VASP, with the learned potential PET-MAD choosing the steps (169 atoms): 7,608 s on 32 vCPUs (AMD EPYC).", "search for the lowest product with the learned potential PET-MAD and D3(BJ) (169 atoms): 1,231 s on 16 vCPUs (AMD EPYC).", "rev-vdW-DF2 single point in VASP, after a rough start in RPBE, 6 runs (120 to 169 atoms): 298 to 676 s each on 16 vCPUs (AMD EPYC, Intel Xeon).", "RPBE single point in VASP, after a rough start in RPBE, 6 runs (120 to 169 atoms): 296 to 350 s each on 16 vCPUs (AMD EPYC, Intel Xeon).", "HSE06-D3(BJ) single point in VASP, after a rough start in RPBE, 6 runs (120 to 169 atoms): 704 to 4,687 s each on 32 vCPUs (AMD EPYC, Intel Xeon).", "rev-vdW-DF2 single point of a molecule in VASP, after a rough start in RPBE, 2 runs (13 to 49 atoms): 60 to 6,478 s each on 8 vCPUs (Intel Xeon).", "RPBE single point of a molecule in VASP, after a rough start in RPBE, 2 runs (13 to 49 atoms): 57 to 4,252 s each on 8 vCPUs (AMD EPYC).", "HSE06-D3(BJ) single point of a molecule in VASP, after a rough start in RPBE, 2 runs (13 to 49 atoms): 76 to 342 s each on 8 vCPUs (AMD EPYC, Intel Xeon).", "r²SCAN+rVV10 force constants by finite differences in VASP, 5 runs (120 to 169 atoms): 3,684 to 15,330 s each on 32 vCPUs (AMD EPYC, Intel Xeon).", "r²SCAN+rVV10 force constants by finite differences in VASP, 2 runs (13 to 49 atoms): 2,558 to 17,228 s each on 8 vCPUs (AMD EPYC)."]}